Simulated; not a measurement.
{"formula": "ScGaAl", "space_group": "Immm", "property": "orbital make-up of the electronic states", "method": {"name": "r²SCAN, with Löwdin's projections of the states", "program": "our DFT code", "known_error": "In our tests on 61 crystals, our DFT code and VASP agreed within 0.05 eV on a centre and 1 point on a share nine times in ten, but another choice of orbitals often changes a share by 10 to 60% of itself, and typically moves a centre by 0.1 eV, or by 0.3 for an early metal's d and 0.7 for a metal's p."}, "notes": ["Our DFT code projects the states on free atoms' orbitals, made orthogonal by Löwdin's method, and our own script averages over energy, so counts and shares are approximate.", "A shell's centre is the mean energy of the middle 80% of its filled states, over all its element's atoms, and its marks are the means around their 10% and 90% points. Its count includes its share of the bonds, so a formally empty shell has one too.", "Energies are from the Fermi level, and states are counted down to −17 eV. A shell may have gaps between its marks, so its centre is a mean and needn't be a level. Weight in a distant band can pull a mark far out, and the centre too.", "Densities of states are of both spins, and are converged to about 5%, except beside narrow peaks and in dips. Those at the Fermi level are averaged over about 0.1 eV, so beside a steep edge they take in its tail.", "The rest of the states lies in shells that aren't named, such as most elements' outer s, or in no orbital, as between the atoms. Most metals' empty p shells aren't projected on, so their neighbours' counts and shares take in part of that weight.", "The d shell of Sc is wide enough to take in part of the neighbours' states, so its weight in the filled states and at the Fermi level can be too high."], "structure": {"cell": {"a": 4.346, "b": 6.464, "c": 7.581}, "sites": [["Sc", "4g", 0, 0.2518, 0], ["Ga", "4i", 0, 0, 0.334], ["Al", "4j", 0.5, 0, 0.1678]], "relaxed_in": "r²SCAN", "starting_structure": "a calculated one from the Alexandria database"}, "values": {"filled_shells": {"Sc 3d": {"electrons_per_atom": 2.0, "centre_eV": -1.86, "lower_mark_eV": -5.8, "upper_mark_eV": -0.3}, "Ga 4s": {"electrons_per_atom": 1.0, "centre_eV": -7.4, "lower_mark_eV": -9.6, "upper_mark_eV": -3.3}, "Ga 4p": {"electrons_per_atom": 2.4, "centre_eV": -3.42, "lower_mark_eV": -7.3, "upper_mark_eV": -1.0}, "Al 3p": {"electrons_per_atom": 2.2, "centre_eV": -3.5, "lower_mark_eV": -7.9, "upper_mark_eV": -0.9}}, "states_at_the_fermi_level_per_eV_per_atom": 0.36, "mean_states_per_eV_per_atom_in_ranges_from_the_fermi_level": {"−1.5 to 0 eV": 0.43, "−0.3 to 0 eV": 0.36, "0 to 0.3 eV": 0.33, "0 to 1.5 eV": 0.46}, "shares_at_the_fermi_level_percent": {"Sc 3d": 60, "Al 3p": 18, "Ga 4p": 14, "Ga 4s": 2, "the rest": 6}, "states_at_the_fermi_level_per_eV_per_atom_of_its_element": {"Sc 3d": 0.64, "Ga 4s": 0.024, "Ga 4p": 0.15, "Al 3p": 0.19}}, "ground_state": {"method": "r²SCAN", "program": "our DFT code", "energy_above_hull_meV_per_atom": 26, "magnetic_order": "none"}, "notes_on_the_results": {"notes": ["Within 1.5 eV of the Fermi level the density of states, per eV and atom and averaged over about 0.1 eV, is highest (0.99) at the upper end of that range. Within 1.5 eV of the Fermi level it is lowest (0.29) at +0.35 eV.", "The remaining notes are on the crystal's structure and ground state.", "Another structure of this formula, one from Alexandria in space group Pnma, lies 22 meV per atom below the crystal."]}, "run_times": {"this_property": ["Our DFT code, r²SCAN single point with density of states (6 atoms, 10×10×10 k-mesh, 17×17×17 k-mesh for the density of states): 18 s on 16 vCPUs (Intel Xeon)."]}}